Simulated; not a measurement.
{"formula": "W3BC", "space_group": "Cmcm", "property": "electric field gradients and quadrupole couplings", "method": {"name": "r²SCAN", "program": "dft", "known_error": "In our tests on 74 crystals, 83 quadrupole couplings of various elements lay typically 10% from the measured ones, and within 25% four times in five, though small ones can be far off."}, "notes": ["The gradients are for atoms at rest. Vzz is the tensor's principal value of largest size. A coupling is the size of eQVzz/h, for the isotope's tabulated quadrupole moment Q (Stone, IAEA, INDC(NDS)-0833, 2021). A site's number counts its element's sites in the structure's order.", "Spin–orbit coupling is left out, which can move the gradients at and beside W. In our tests it moved some heavy elements' by next to nothing, and Bi's in Bi₂Se₃ by over half.", "We haven't compared a gradient at W1 and W2 with measurement, so the known error doesn't cover it."], "caution": "Some of these results are doubtful; see the notes after them.", "structure": {"cell": {"a": 3.09, "b": 9.972, "c": 7.555}, "sites": [["W", "4c", 0, 0.0893, 0.25], ["W", "8f", 0, 0.357, 0.0651], ["B", "4c", 0, 0.7469, 0.25], ["C", "4a", 0, 0, 0]], "relaxed_in": "r²SCAN", "starting_structure": "a calculated one from the Open Quantum Materials Database"}, "values": {"sites": {"W1": {"Vzz_1e21_V_per_m2": -17.0, "asymmetry": 0.59}, "W2": {"Vzz_1e21_V_per_m2": 3.58, "asymmetry": 0.31}, "B": {"Vzz_1e21_V_per_m2": 0.57, "asymmetry": 0.76, "Vzz_axis": "along c", "isotope": "11B", "quadrupole_coupling_size_MHz": 0.562, "highest_NQR_line_MHz": 0.307}, "C": {"Vzz_1e21_V_per_m2": -0.96, "asymmetry": 0.4}}}, "ground_state": {"method": "r²SCAN", "program": "dft", "energy_above_hull_meV_per_atom": 83, "magnetic_order": "none"}, "notes_on_the_results": {"notes": ["By Löwdin's projections, B's p orbital along the axis of Vzz holds 0.91 electrons, and the two across it 0.94 each on average. These counts move charge from anions to cations, so they compare only between sites with like neighbours, and to about 0.03 electron. In our tests an imbalance of under 0.2 electron followed the gradient poorly.", "At W1, W2 and C, a coarser mesh of k-points may change the gradient by up to a quarter, or by 0.04 × 10²¹ V/m² where it is small."]}, "run_times": {"this_property": ["r²SCAN single point with electric field gradients, 2 runs (10 atoms): 19 s (1,800 k-points) and 28 s (3,456 k-points) on 16 vCPUs (Intel Xeon).", "r²SCAN single point (10 atoms, 800 k-points): 40 s on 4 vCPUs (Intel Xeon).", "Together these used 15 vCPU-minutes."]}}